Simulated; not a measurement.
{"film": "amorphous InGaZnO₄", "defect": "one added H", "method": "Plane-wave PAW DFT in VASP 6.6.1, with the potentials In_d, Ga_d_GW, Zn, O and H, at 450 eV, in a periodic amorphous cell of about 72 metal atoms, made self-consistent at the one k-point (¼, ¼, ¼). Each run begins with a rough one in PBEsol, which in a charged cell gives a BRMIX warning, as it starts from neutral atoms. Every run is a single point at a structure that r²SCAN relaxed in our DFT code, in a cell that a learned potential had quenched. A defect's structure is a minimum from a search about one site. It needn't be the lowest there, nor its charge the stable one. The cell has one defect for about 100 O, and a uniform background cancels any charge. Its O are matched to the perfect film's by the least movement, which also names any vacant site, and a distance from the defect is from the nearest of that site and its H. r²SCAN and LAK are meta-GGAs, and HSE06 is a screened hybrid. A quadrupole coupling, as NMR sees it, is C_Q = eQV_zz/h, where V_zz is the largest principal value in size of the electric field gradient at the nucleus, with the atoms at rest and no spin. η is that tensor's asymmetry, from 0 to 1, and near 1 the sign of C_Q means little. Q is 2.85783 for ²H, −25.58 for ¹⁷O, 772 for ¹¹⁵In, 107 for ⁷¹Ga and 122 for ⁶⁷Zn, in mb (Pyykkö, Mol. Phys. 116, 1328, 2018), the last good to 8%. The cores are frozen, so their polarisation is left out. The atoms described are any H, any hydroxyl's O, the nearest metal to any H on metal and, where electrons are trapped, the nearby metal or pair of metals whose spheres gain most s electrons in r²SCAN. Beside an H, those must also match the metals that hold the electrons in our DFT code. If that leaves no O or no metal, the most changed one is added, which is that within 4 Å whose 1s level the defect moves most, up or down. In, Ga and Zn count as bonded to O within 2.65, 2.35 and 2.5 Å, and to H within 2.45, 2.2 and 2.25, and H to O within 1.3.", "film's_making": "The film is modelled by 8 cubic, periodic and stoichiometric cells of 168 atoms, with no surface and no hydrogen of their own. A learned potential cooled each from a melt, at 10 K/ps from 1,900 to 700 K, at no pressure. r²SCAN relaxed the cells to zero pressure, though a cube keeps a shear stress of about 1 GPa, and aged them: it put a vacancy (neutral, and +2) or a proton at each O, or a hydride beside each metal atom, relaxed, undid that and relaxed again, and kept any form that was over 0.04 eV lower with no O–O or metal–metal bond. A wider search can still find lower ones. A sputtered or ALD film isn't made so, and its structure may differ.", "known_errors": "Against PySCF's r²SCAN with all electrons in 11 small molecules, the gradients at In, Ga and Zn were on average 10 to 12% too small with the usual potentials, and 2 to 4% with semicore ones, which free the next s and p shells. With either they were about 4% too small at O, and 3% too large at H. In four cells of amorphous InGaZnO₄, semicore potentials raised In's by 10%, Ga's by 9% and Zn's by 4%. No value here is corrected for that. In five defects' cells with the usual potentials, a cutoff of 600 eV or four k-points moved an element's in r²SCAN by under 1% on average. No larger cell was tried, and no second code has repeated a film.", "lab_check": "Against seven measured couplings of Zn, Ga and O in crystalline oxides and hydroxides, r²SCAN's median miss was 20%, which misses our bar of 15%, LAK's 20% and HSE06's 18%. r²SCAN's were 20 to 26% too small at three Ga, 43% at the one Zn, and up to 17% too large at three O. With semicore potentials, which we tried afterwards, its median miss was 18%. We found none at In or H, or in a film.", "series": "Quadrupole couplings: added H atoms in amorphous InGaZnO₄", "cell": {"name": "cell 5, site 96, from a later search", "atoms_with_no_defect": "In24 Ga24 Zn24 O96", "side_Å": 12.84, "film's_density_g/cm³": 5.84}, "charge": "+1", "hydrogen_is": "a hydroxyl", "atoms_within_4_Å_of_the_defect_or_described_below,_by_their_numbers_in_this_cell,_xyz_in_Å": "H 168: 0.00 0.00 0.00; O 126: -0.42 0.79 -0.39; O 165: 0.55 -1.64 0.32; Ga 27: 0.51 -1.69 -1.54; In 7: 0.50 2.38 0.53; Zn 62: -1.22 -1.94 1.07; O 96: 1.84 -0.38 -1.83; O 163: 2.13 0.98 1.34; O 75: -1.15 -1.31 -2.18; In 17: -1.50 0.85 -2.21; O 118: -2.51 -0.69 1.78; O 114: -1.21 2.28 1.83; O 158: 2.16 2.40 -0.98; In 18: 3.34 0.46 -0.31; Ga 43: 1.95 1.42 -2.57; Ga 47: -2.64 1.19 2.04; O 148: -3.29 0.77 -1.07; O 104: 0.22 1.75 -3.11; In 14: 1.60 -3.16 1.30; O 141: -1.96 -3.40 0.00; O 112: 3.64 -1.35 0.70; O 83: -0.41 -3.10 2.44", "about_this_form": ["The film doesn't go back once this defect is undone, so its changes include a lasting rearrangement."], "nuclei": [{"nucleus": "²H of atom 168", "is": "a hydroxyl's H", "neighbours_(and_how_many_O_each_metal_has)": "nearest O at 0.978 and 1.76 Å; its O has In at 2.05 Å (6 O), In at 2.12 Å (6 O)", "C_Q_MHz": {"r²SCAN": 0.245, "LAK": 0.244, "HSE06": 0.246}, "η": {"r²SCAN": 0.1, "LAK": 0.1, "HSE06": 0.09}}, {"nucleus": "¹⁷O of atom 126", "is": "a hydroxyl's O", "neighbours_(and_how_many_O_each_metal_has)": "In at 2.05 Å (6 O), In at 2.12 Å (6 O); H at 0.978 Å", "from_the_defect_Å": 0.98, "in_the_perfect_film": "Ga at 1.85 Å (4 O), In at 2.06 Å (5 O), In at 2.13 Å (6 O)", "moved_from_there_Å": 0.34, "in_the_perfect_film_in_r²SCAN": {"C_Q_MHz": 5.09, "η": 0.45}, "C_Q_MHz": {"r²SCAN": 6.87, "LAK": -6.66, "HSE06": 7.03}, "η": {"r²SCAN": 0.88, "LAK": 1.0, "HSE06": 0.83}}, {"nucleus": "¹¹⁵In of atom 17", "is": "the most changed metal within 4 Å", "neighbours": "O at 2.12, 2.13, 2.14, 2.16, 2.19 and 2.24 Å; nearest metal Zn at 3.05 Å", "from_the_defect_Å": 2.8, "in_the_perfect_film": "O at 2.06, 2.08, 2.10, 2.10 and 2.20 Å; nearest metal Ga at 3.15 Å", "moved_from_there_Å": 0.47, "in_the_perfect_film_in_r²SCAN": {"C_Q_MHz": -75, "η": 1.0}, "C_Q_MHz": {"r²SCAN": -53, "LAK": -53, "HSE06": -55}, "η": {"r²SCAN": 0.63, "LAK": 0.64, "HSE06": 0.65}}], "other_atoms_within_4_Å": {"columns": "the atom (and its neighbours), its distance from the defect in Å, C_Q in MHz in the perfect film in r²SCAN, the same here in r²SCAN, LAK and HSE06, and η here in r²SCAN", "rows": ["O 165 (InGaZn) 1.76 4.67 3.90 3.70 4.06 0.68", "Ga 27 (4 O) 2.34 10.6 14.0 14.1 14.4 0.52", "In 7 (6 O) 2.49 145 239 236 250 0.92", "Zn 62 (4 O) 2.53 -13.5 -13.3 -13.3 -13.8 0.74", "O 96 (InGa2Zn) 2.62 -3.31 -4.01 -3.86 -4.14 0.21", "O 163 (In3Zn) 2.69 2.76 2.89 2.60 3.12 0.59", "O 75 (InGaZn, was Ga2Zn) 2.79 5.91 4.54 4.22 4.74 0.96", "O 118 (Ga2Zn) 3.15 5.76 5.99 5.56 6.19 0.60", "O 114 (In2Ga) 3.16 -4.78 -5.02 -4.72 -5.22 0.63", "O 158 (In2GaZn) 3.37 -1.85 -2.37 -2.31 -2.45 0.94", "In 18 (6 O) 3.39 -231 -236 -234 -249 0.66", "Ga 43 (5 O, was 4 O) 3.53 -11.7 12.2 12.3 12.5 0.56", "Ga 47 (4 O) 3.54 -13.4 -13.5 -13.7 -14.2 0.65", "O 148 (In2Ga) 3.55 5.18 4.99 4.58 5.25 0.43", "O 104 (In2Ga, was In3Ga) 3.57 2.92 3.47 3.16 3.72 0.74", "In 14 (5 O) 3.77 -254 -229 -227 -242 0.40", "O 141 (GaZn3) 3.92 -2.36 -2.68 -2.52 -2.80 0.85", "O 112 (In2Ga) 3.94 4.25 3.93 3.68 4.11 0.88", "O 83 (In2GaZn) 3.97 2.82 2.20 2.07 2.28 0.80"]}, "run_times": ["r²SCAN ground state, with core levels and field gradients, in VASP, 2 runs (168 to 169 atoms): 502 to 756 s each on 16 vCPUs (AMD EPYC).", "LAK ground state, with core levels and field gradients, in VASP (169 atoms): 643 s on 16 vCPUs (Intel Xeon).", "HSE06 ground state, with core levels and field gradients, in VASP (169 atoms): 2,667 s on 16 vCPUs (Intel Xeon)."]}